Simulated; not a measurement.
{"series": "O K edges: added H atoms in amorphous InGaZnO₄ of low density (5.53 g/cm³)", "what_changes": "the site", "about": "These values are gathered from the members' own records, and the series may have further members that aren't given here. A pair of members is compared in the methods that have both. The methods disagree on it if two put it in opposite orders, each by more than any stated margin, and it's otherwise too close to tell if one is within that margin. Signs are counted likewise. A percentage is null where the mean size is within the margin. Agreement between methods doesn't show that they're right.", "quantities": [{"quantity": "the edge of a hydroxyl's O at charge +1, in eV", "methods_and_checks": ["Plane-wave PAW DFT in VASP 6.6.1, with the potentials In_d, Ga_d_GW, Zn, O and H, at 450 eV, in a periodic amorphous cell of about 72 metal atoms, made self-consistent at the one k-point (¼, ¼, ¼). Each run begins with a rough one in PBEsol, which in a charged cell gives a BRMIX warning, as it starts from neutral atoms. Every run is a single point at a structure that r²SCAN relaxed in our DFT code, in a cell that a learned potential had quenched. A defect's structure is a minimum from a search about one site. It needn't be the lowest there, nor its charge the stable one. The cell has one defect for about 100 O, and a uniform background cancels any charge. Its O are matched to the perfect film's by the least movement, which also names any vacant site, and a distance from the defect is from the nearest of that site and its H. The O K edge is the absorption of X-rays by one O's 1s electron, in the dipole approximation, as the mean of three polarisations. The cell is made self-consistent, without spin, with a whole 1s electron or half of one taken from that O and from the cell, in the meta-GGA r²SCAN or LAK. With that density held, the empty levels are found at four special k-points. A line's energy is its level, plus the cost in total energy of the whole hole in the same functional, plus one constant for each method, which puts crystalline ZnO's highest peak at 537.6 eV, the median of seven published spectra, which span 1.1 eV. Lines are Gaussians, 1 eV wide at half height, and there are no vibrations or excitations of a second electron. Everything is for 528 to 548 eV. The edge is where the cross-section first reaches 0.25 Mb, the mean energy is weighted by it, and a peak is a maximum that stands out by 3% of the highest. An initial-state shift is the depth of r²SCAN's 1s level with no hole, less the mean in the perfect cell. For that, the levels of the half of the atoms that lie furthest from the defect are aligned with the perfect cell's. The O is the hydroxyl's, or at a vacancy the one within 4 Å whose level the vacancy changes most, up or down. It's compared with the O at the same site of the perfect film. A film's spectrum would be the mean over all its O. The initial-state shifts aren't corrected for the charged defect's periodic images or background. At three sites in r²SCAN with a whole hole, a 3×3×3 mesh in place of the four k-points changed the cross-section by 1% on average, and moved the edge and peaks by at most 0.1 eV, though a faint peak can come or go. No larger cell was tried, and no second code has repeated a spectrum. Six measured peaks of crystalline β-Ga₂O₃, In₂O₃ and Mg(OH)₂ were compared with our nearest ones. On the scale that we had fixed beforehand, from the highest peaks of ZnO and MgO, r²SCAN's with a whole hole were 1.0 eV off on average, or 30% of the peaks' spacing, which misses our bar of 15%. That matched different peaks of MgO, so after seeing the spectra we set the scale here on ZnO alone. On it the miss is 0.5 eV (15%) with a whole hole in either functional, which is no fresh test. Half a hole does as well on the oxides, but gives no separate first peak in the hydroxide. The heights weren't checked, and we found no measured spectrum of a film like these or of a defect."], "members": [{"member": "cell 1, site 110, O 89 (GaZn2)", "r²SCAN, whole hole": 534.16, "r²SCAN, half a hole": 534.52, "LAK, whole hole": 534.02}, {"member": "cell 1, site 111, O 111 (InGa)", "r²SCAN, whole hole": 534.12, "r²SCAN, half a hole": 534.23, "LAK, whole hole": 534.12}, {"member": "cell 1, site 145, O 145 (In2Ga)", "note": "Its form leaves a lasting rearrangement of the film.", "r²SCAN, whole hole": 533.25, "r²SCAN, half a hole": 533.57, "LAK, whole hole": 532.98}, {"member": "cell 1, site 158, O 157 (In2)", "r²SCAN, whole hole": 532.62, "r²SCAN, half a hole": 532.71, "LAK, whole hole": 532.54}, {"member": "cell 2, site 116, O 148 (Ga2Zn)", "r²SCAN, whole hole": 533.54, "r²SCAN, half a hole": 534.21, "LAK, whole hole": 533.2}, {"member": "cell 2, site 166, O 121 (InGa)", "r²SCAN, whole hole": 533.37, "r²SCAN, half a hole": 533.51, "LAK, whole hole": 533.44}, {"member": "cell 2, site 81, O 81 (In2)", "r²SCAN, whole hole": 533.06, "r²SCAN, half a hole": 533.01, "LAK, whole hole": 533.13}, {"member": "cell 3, site 116, O 116 (GaZn2)", "note": "Its form leaves a lasting rearrangement of the film.", "r²SCAN, whole hole": 533.69, "r²SCAN, half a hole": 534.42, "LAK, whole hole": 533.22}, {"member": "cell 3, site 129, O 133 (In2Zn)", "note": "Its form leaves a lasting rearrangement of the film.", "r²SCAN, whole hole": 533.35, "r²SCAN, half a hole": 533.33}, {"member": "cell 3, site 84, O 107 (Ga2)", "note": "Its form leaves a lasting rearrangement of the film.", "r²SCAN, whole hole": 534.02, "r²SCAN, half a hole": 534.22, "LAK, whole hole": 533.97}, {"member": "cell 3, site 93, O 93 (Zn2)", "note": "Its form leaves a lasting rearrangement of the film.", "r²SCAN, whole hole": 533.01, "r²SCAN, half a hole": 533.17, "LAK, whole hole": 532.96}, {"member": "cell 4, site 114, O 148 (InGaZn)", "note": "Its form leaves a lasting rearrangement of the film. Its form relaxes to another structure in HSE06.", "r²SCAN, whole hole": 533.4, "r²SCAN, half a hole": 533.42, "LAK, whole hole": 533.4}, {"member": "cell 4, site 130, O 130 (InGaZn)", "note": "Its form lies over another that a wider search found at its site.", "r²SCAN, whole hole": 534.05, "r²SCAN, half a hole": 534.03, "LAK, whole hole": 534.09}, {"member": "cell 4, site 130, from a later search, O 76 (In2)", "r²SCAN, whole hole": 533.12, "r²SCAN, half a hole": 533.29, "LAK, whole hole": 532.95}, {"member": "cell 4, site 141, O 142 (In3)", "r²SCAN, whole hole": 532.81, "r²SCAN, half a hole": 532.7, "LAK, whole hole": 532.88}, {"member": "cell 4, site 86, O 95 (Ga2Zn)", "r²SCAN, whole hole": 534.07, "r²SCAN, half a hole": 534.59, "LAK, whole hole": 533.96}, {"member": "cell 5, site 101, O 112 (GaZn2)", "note": "Its form lies over another that a wider search found at its site.", "r²SCAN, whole hole": 534.07, "r²SCAN, half a hole": 534.55, "LAK, whole hole": 534.06}, {"member": "cell 5, site 101, from a later search, O 112 (GaZn2)", "r²SCAN, whole hole": 534.36, "r²SCAN, half a hole": 534.95, "LAK, whole hole": 534.39}, {"member": "cell 5, site 152, O 140 (In2Zn)", "note": "Its form leaves a lasting rearrangement of the film.", "r²SCAN, whole hole": 533.46, "r²SCAN, half a hole": 533.69, "LAK, whole hole": 533.36}, {"member": "cell 5, site 166, O 141 (InZn)", "note": "Its form lies over another that a wider search found at its site.", "r²SCAN, whole hole": 532.82, "r²SCAN, half a hole": 532.91, "LAK, whole hole": 532.76}, {"member": "cell 5, site 166, from a later search, O 97 (GaZn2)", "r²SCAN, whole hole": 533.34, "r²SCAN, half a hole": 533.81}, {"member": "cell 5, site 99, O 85 (In3)", "r²SCAN, whole hole": 532.93, "r²SCAN, half a hole": 533.47, "LAK, whole hole": 532.6}, {"member": "cell 6, site 106, O 106 (In2)", "note": "Its form leaves a lasting rearrangement of the film. Its form lies over another that a wider search found at its site.", "r²SCAN, whole hole": 533.02, "r²SCAN, half a hole": 532.97, "LAK, whole hole": 533.01}, {"member": "cell 6, site 106, from a later search, O 98 (In2)", "note": "Its form leaves a lasting rearrangement of the film.", "r²SCAN, whole hole": 532.73, "r²SCAN, half a hole": 532.8, "LAK, whole hole": 532.65}, {"member": "cell 6, site 156, O 156 (In2Zn)", "note": "Its form leaves a lasting rearrangement of the film.", "r²SCAN, whole hole": 533.0, "r²SCAN, half a hole": 533.15, "LAK, whole hole": 532.99}, {"r²SCAN, whole hole": 533.24, "LAK, whole hole": 533.27}, {"member": "cell 6, site 78, O 86 (InGa)", "r²SCAN, whole hole": 533.14, "r²SCAN, half a hole": 533.18, "LAK, whole hole": 533.25}, {"member": "cell 7, site 120, O 150 (InZn2)", "r²SCAN, whole hole": 533.81, "r²SCAN, half a hole": 533.86, "LAK, whole hole": 533.83}, {"member": "cell 7, site 136, O 128 (InGa)", "r²SCAN, whole hole": 532.38, "r²SCAN, half a hole": 532.45, "LAK, whole hole": 532.28}, {"member": "cell 7, site 152, O 145 (In2)", "r²SCAN, whole hole": 533.65, "r²SCAN, half a hole": 533.73, "LAK, whole hole": 533.64}, {"member": "cell 8, site 127, O 82 (In3)", "note": "Its form leaves a lasting rearrangement of the film.", "r²SCAN, whole hole": 533.24, "r²SCAN, half a hole": 533.1, "LAK, whole hole": 533.38}, {"member": "cell 8, site 142, O 97 (InZn2)", "r²SCAN, whole hole": 532.96, "LAK, whole hole": 532.57}, {"member": "cell 8, site 85, O 85 (In2Zn)", "note": "Its form lies over another that a wider search found at its site.", "r²SCAN, whole hole": 533.58, "r²SCAN, half a hole": 533.54, "LAK, whole hole": 533.62}, {"member": "cell 8, site 85, from a later search, O 154 (GaZn)", "r²SCAN, whole hole": 533.26, "r²SCAN, half a hole": 533.44, "LAK, whole hole": 533.25}, {"member": "cell 8, site 88, O 86 (GaZn2)", "r²SCAN, whole hole": 534.52, "r²SCAN, half a hole": 534.65, "LAK, whole hole": 534.45}]}, {"quantity": "the mean energy of a hydroxyl's O at charge +1, in eV", "methods_and_checks": ["Plane-wave PAW DFT in VASP 6.6.1, with the potentials In_d, Ga_d_GW, Zn, O and H, at 450 eV, in a periodic amorphous cell of about 72 metal atoms, made self-consistent at the one k-point (¼, ¼, ¼). Each run begins with a rough one in PBEsol, which in a charged cell gives a BRMIX warning, as it starts from neutral atoms. Every run is a single point at a structure that r²SCAN relaxed in our DFT code, in a cell that a learned potential had quenched. A defect's structure is a minimum from a search about one site. It needn't be the lowest there, nor its charge the stable one. The cell has one defect for about 100 O, and a uniform background cancels any charge. Its O are matched to the perfect film's by the least movement, which also names any vacant site, and a distance from the defect is from the nearest of that site and its H. The O K edge is the absorption of X-rays by one O's 1s electron, in the dipole approximation, as the mean of three polarisations. The cell is made self-consistent, without spin, with a whole 1s electron or half of one taken from that O and from the cell, in the meta-GGA r²SCAN or LAK. With that density held, the empty levels are found at four special k-points. A line's energy is its level, plus the cost in total energy of the whole hole in the same functional, plus one constant for each method, which puts crystalline ZnO's highest peak at 537.6 eV, the median of seven published spectra, which span 1.1 eV. Lines are Gaussians, 1 eV wide at half height, and there are no vibrations or excitations of a second electron. Everything is for 528 to 548 eV. The edge is where the cross-section first reaches 0.25 Mb, the mean energy is weighted by it, and a peak is a maximum that stands out by 3% of the highest. An initial-state shift is the depth of r²SCAN's 1s level with no hole, less the mean in the perfect cell. For that, the levels of the half of the atoms that lie furthest from the defect are aligned with the perfect cell's. The O is the hydroxyl's, or at a vacancy the one within 4 Å whose level the vacancy changes most, up or down. It's compared with the O at the same site of the perfect film. A film's spectrum would be the mean over all its O. The initial-state shifts aren't corrected for the charged defect's periodic images or background. At three sites in r²SCAN with a whole hole, a 3×3×3 mesh in place of the four k-points changed the cross-section by 1% on average, and moved the edge and peaks by at most 0.1 eV, though a faint peak can come or go. No larger cell was tried, and no second code has repeated a spectrum. Six measured peaks of crystalline β-Ga₂O₃, In₂O₃ and Mg(OH)₂ were compared with our nearest ones. On the scale that we had fixed beforehand, from the highest peaks of ZnO and MgO, r²SCAN's with a whole hole were 1.0 eV off on average, or 30% of the peaks' spacing, which misses our bar of 15%. That matched different peaks of MgO, so after seeing the spectra we set the scale here on ZnO alone. On it the miss is 0.5 eV (15%) with a whole hole in either functional, which is no fresh test. Half a hole does as well on the oxides, but gives no separate first peak in the hydroxide. The heights weren't checked, and we found no measured spectrum of a film like these or of a defect."], "members": [{"member": "cell 1, site 110, O 89 (GaZn2)", "r²SCAN, whole hole": 539.5, "r²SCAN, half a hole": 540.35, "LAK, whole hole": 539.44}, {"member": "cell 1, site 111, O 111 (InGa)", "r²SCAN, whole hole": 539.41, "r²SCAN, half a hole": 540.26, "LAK, whole hole": 539.4}, {"member": "cell 1, site 145, O 145 (In2Ga)", "note": "Its form leaves a lasting rearrangement of the film.", "r²SCAN, whole hole": 539.46, "r²SCAN, half a hole": 540.13, "LAK, whole hole": 539.38}, {"member": "cell 1, site 158, O 157 (In2)", "r²SCAN, whole hole": 539.16, "r²SCAN, half a hole": 539.79, "LAK, whole hole": 539.06}, {"member": "cell 2, site 116, O 148 (Ga2Zn)", "r²SCAN, whole hole": 539.43, "r²SCAN, half a hole": 540.26, "LAK, whole hole": 539.37}, {"member": "cell 2, site 166, O 121 (InGa)", "r²SCAN, whole hole": 539.53, "r²SCAN, half a hole": 540.25, "LAK, whole hole": 539.51}, {"member": "cell 2, site 81, O 81 (In2)", "r²SCAN, whole hole": 539.49, "r²SCAN, half a hole": 540.15, "LAK, whole hole": 539.51}, {"member": "cell 3, site 116, O 116 (GaZn2)", "note": "Its form leaves a lasting rearrangement of the film.", "r²SCAN, whole hole": 539.22, "r²SCAN, half a hole": 540.08, "LAK, whole hole": 539.15}, {"member": "cell 3, site 129, O 133 (In2Zn)", "note": "Its form leaves a lasting rearrangement of the film.", "r²SCAN, half a hole": 539.97, "LAK, whole hole": 539.32}, {"member": "cell 3, site 84, O 107 (Ga2)", "note": "Its form leaves a lasting rearrangement of the film.", "r²SCAN, whole hole": 539.74, "r²SCAN, half a hole": 540.59, "LAK, whole hole": 539.73}, {"member": "cell 3, site 93, O 93 (Zn2)", "note": "Its form leaves a lasting rearrangement of the film.", "r²SCAN, whole hole": 539.83, "r²SCAN, half a hole": 540.56, "LAK, whole hole": 539.78}, {"member": "cell 4, site 114, O 148 (InGaZn)", "note": "Its form leaves a lasting rearrangement of the film. Its form relaxes to another structure in HSE06.", "r²SCAN, whole hole": 539.55, "r²SCAN, half a hole": 540.15, "LAK, whole hole": 539.53}, {"member": "cell 4, site 130, O 130 (InGaZn)", "note": "Its form lies over another that a wider search found at its site.", "r²SCAN, whole hole": 539.74, "r²SCAN, half a hole": 540.53, "LAK, whole hole": 539.77}, {"member": "cell 4, site 130, from a later search, O 76 (In2)", "r²SCAN, whole hole": 539.17, "r²SCAN, half a hole": 539.88, "LAK, whole hole": 539.11}, {"member": "cell 4, site 141, O 142 (In3)", "r²SCAN, whole hole": 539.62, "LAK, whole hole": 539.65}, {"member": "cell 4, site 86, O 95 (Ga2Zn)", "r²SCAN, whole hole": 539.24, "r²SCAN, half a hole": 540.09, "LAK, whole hole": 539.22}, {"member": "cell 5, site 101, O 112 (GaZn2)", "note": "Its form lies over another that a wider search found at its site.", "r²SCAN, whole hole": 539.32, "r²SCAN, half a hole": 540.18, "LAK, whole hole": 539.32}, {"member": "cell 5, site 101, from a later search, O 112 (GaZn2)", "r²SCAN, whole hole": 539.47, "r²SCAN, half a hole": 540.33, "LAK, whole hole": 539.47}, {"member": "cell 5, site 152, O 140 (In2Zn)", "note": "Its form leaves a lasting rearrangement of the film.", "r²SCAN, whole hole": 539.43, "r²SCAN, half a hole": 540.13, "LAK, whole hole": 539.37}, {"member": "cell 5, site 166, O 141 (InZn)", "note": "Its form lies over another that a wider search found at its site.", "r²SCAN, whole hole": 539.1, "r²SCAN, half a hole": 539.79, "LAK, whole hole": 539.01}, {"member": "cell 5, site 166, from a later search, O 97 (GaZn2)", "r²SCAN, whole hole": 539.3, "r²SCAN, half a hole": 540.09}, {"member": "cell 5, site 99, O 85 (In3)", "r²SCAN, whole hole": 539.4, "r²SCAN, half a hole": 540.13, "LAK, whole hole": 539.35}, {"member": "cell 6, site 106, O 106 (In2)", "note": "Its form leaves a lasting rearrangement of the film. Its form lies over another that a wider search found at its site.", "r²SCAN, whole hole": 539.47, "r²SCAN, half a hole": 540.16, "LAK, whole hole": 539.41}, {"member": "cell 6, site 106, from a later search, O 98 (In2)", "note": "Its form leaves a lasting rearrangement of the film.", "r²SCAN, whole hole": 539.07, "r²SCAN, half a hole": 539.74, "LAK, whole hole": 538.99}, {"member": "cell 6, site 156, O 156 (In2Zn)", "note": "Its form leaves a lasting rearrangement of the film.", "r²SCAN, whole hole": 539.29, "r²SCAN, half a hole": 539.95, "LAK, whole hole": 539.24}, {"r²SCAN, whole hole": 539.52, "r²SCAN, half a hole": 540.1, "LAK, whole hole": 539.51}, {"member": "cell 6, site 78, O 86 (InGa)", "r²SCAN, whole hole": 539.62, "r²SCAN, half a hole": 540.34, "LAK, whole hole": 539.59}, {"member": "cell 7, site 120, O 150 (InZn2)", "r²SCAN, whole hole": 539.35, "r²SCAN, half a hole": 540.07, "LAK, whole hole": 539.32}, {"member": "cell 7, site 136, O 128 (InGa)", "r²SCAN, whole hole": 539.24, "r²SCAN, half a hole": 539.86, "LAK, whole hole": 539.19}, {"member": "cell 7, site 152, O 145 (In2)", "r²SCAN, whole hole": 539.05, "r²SCAN, half a hole": 539.72, "LAK, whole hole": 539.0}, {"member": "cell 8, site 127, O 82 (In3)", "note": "Its form leaves a lasting rearrangement of the film.", "r²SCAN, whole hole": 539.2, "r²SCAN, half a hole": 539.81, "LAK, whole hole": 539.23}, {"member": "cell 8, site 142, O 97 (InZn2)", "r²SCAN, whole hole": 538.89, "r²SCAN, half a hole": 539.75, "LAK, whole hole": 538.78}, {"member": "cell 8, site 85, O 85 (In2Zn)", "note": "Its form lies over another that a wider search found at its site.", "r²SCAN, whole hole": 539.0, "r²SCAN, half a hole": 539.67, "LAK, whole hole": 538.96}, {"member": "cell 8, site 85, from a later search, O 154 (GaZn)", "r²SCAN, whole hole": 539.28, "r²SCAN, half a hole": 540.04, "LAK, whole hole": 539.28}, {"member": "cell 8, site 88, O 86 (GaZn2)", "r²SCAN, half a hole": 540.18, "LAK, whole hole": 539.3}]}, {"quantity": "the change from the perfect film in the edge of a hydroxyl's O at charge +1, in eV", "methods_and_checks": ["Plane-wave PAW DFT in VASP 6.6.1, with the potentials In_d, Ga_d_GW, Zn, O and H, at 450 eV, in a periodic amorphous cell of about 72 metal atoms, made self-consistent at the one k-point (¼, ¼, ¼). Each run begins with a rough one in PBEsol, which in a charged cell gives a BRMIX warning, as it starts from neutral atoms. Every run is a single point at a structure that r²SCAN relaxed in our DFT code, in a cell that a learned potential had quenched. A defect's structure is a minimum from a search about one site. It needn't be the lowest there, nor its charge the stable one. The cell has one defect for about 100 O, and a uniform background cancels any charge. Its O are matched to the perfect film's by the least movement, which also names any vacant site, and a distance from the defect is from the nearest of that site and its H. The O K edge is the absorption of X-rays by one O's 1s electron, in the dipole approximation, as the mean of three polarisations. The cell is made self-consistent, without spin, with a whole 1s electron or half of one taken from that O and from the cell, in the meta-GGA r²SCAN or LAK. With that density held, the empty levels are found at four special k-points. A line's energy is its level, plus the cost in total energy of the whole hole in the same functional, plus one constant for each method, which puts crystalline ZnO's highest peak at 537.6 eV, the median of seven published spectra, which span 1.1 eV. Lines are Gaussians, 1 eV wide at half height, and there are no vibrations or excitations of a second electron. Everything is for 528 to 548 eV. The edge is where the cross-section first reaches 0.25 Mb, the mean energy is weighted by it, and a peak is a maximum that stands out by 3% of the highest. An initial-state shift is the depth of r²SCAN's 1s level with no hole, less the mean in the perfect cell. For that, the levels of the half of the atoms that lie furthest from the defect are aligned with the perfect cell's. The O is the hydroxyl's, or at a vacancy the one within 4 Å whose level the vacancy changes most, up or down. It's compared with the O at the same site of the perfect film. A film's spectrum would be the mean over all its O. The initial-state shifts aren't corrected for the charged defect's periodic images or background. At three sites in r²SCAN with a whole hole, a 3×3×3 mesh in place of the four k-points changed the cross-section by 1% on average, and moved the edge and peaks by at most 0.1 eV, though a faint peak can come or go. No larger cell was tried, and no second code has repeated a spectrum. Six measured peaks of crystalline β-Ga₂O₃, In₂O₃ and Mg(OH)₂ were compared with our nearest ones. On the scale that we had fixed beforehand, from the highest peaks of ZnO and MgO, r²SCAN's with a whole hole were 1.0 eV off on average, or 30% of the peaks' spacing, which misses our bar of 15%. That matched different peaks of MgO, so after seeing the spectra we set the scale here on ZnO alone. On it the miss is 0.5 eV (15%) with a whole hole in either functional, which is no fresh test. Half a hole does as well on the oxides, but gives no separate first peak in the hydroxide. The heights weren't checked, and we found no measured spectrum of a film like these or of a defect."], "members": [{"member": "cell 1, site 110, O 89 (GaZn2)", "r²SCAN, whole hole": 1.81, "r²SCAN, half a hole": 2.13, "LAK, whole hole": 1.8}, {"member": "cell 1, site 111, O 111 (InGa)", "r²SCAN, whole hole": 1.81, "r²SCAN, half a hole": 1.98, "LAK, whole hole": 1.8}, {"member": "cell 1, site 145, O 145 (In2Ga)", "note": "Its form leaves a lasting rearrangement of the film.", "r²SCAN, whole hole": 1.7, "r²SCAN, half a hole": 2.19, "LAK, whole hole": 1.49}, {"member": "cell 1, site 158, O 157 (In2)", "r²SCAN, whole hole": 1.45, "r²SCAN, half a hole": 1.61, "LAK, whole hole": 1.45}, {"member": "cell 2, site 116, O 148 (Ga2Zn)", "r²SCAN, whole hole": 1.14, "r²SCAN, half a hole": 1.77, "LAK, whole hole": 0.89}, {"member": "cell 2, site 166, O 121 (InGa)", "r²SCAN, whole hole": 1.8, "r²SCAN, half a hole": 2.0, "LAK, whole hole": 1.91}, {"member": "cell 2, site 81, O 81 (In2)", "r²SCAN, whole hole": 1.14, "LAK, whole hole": 1.26}, {"member": "cell 3, site 116, O 116 (GaZn2)", "note": "Its form leaves a lasting rearrangement of the film.", "r²SCAN, whole hole": 1.53, "r²SCAN, half a hole": 2.16, "LAK, whole hole": 1.2}, {"member": "cell 3, site 129, O 133 (In2Zn)", "note": "Its form leaves a lasting rearrangement of the film.", "r²SCAN, whole hole": 1.61, "r²SCAN, half a hole": 1.68, "LAK, whole hole": 1.73}, {"member": "cell 3, site 84, O 107 (Ga2)", "note": "Its form leaves a lasting rearrangement of the film.", "r²SCAN, whole hole": 1.42, "r²SCAN, half a hole": 1.46, "LAK, whole hole": 1.6}, {"member": "cell 3, site 93, O 93 (Zn2)", "note": "Its form leaves a lasting rearrangement of the film.", "r²SCAN, whole hole": 1.48, "r²SCAN, half a hole": 1.73, "LAK, whole hole": 1.58}, {"member": "cell 4, site 114, O 148 (InGaZn)", "note": "Its form leaves a lasting rearrangement of the film. Its form relaxes to another structure in HSE06.", "r²SCAN, whole hole": 1.68, "r²SCAN, half a hole": 1.74, "LAK, whole hole": 1.78}, {"member": "cell 4, site 130, O 130 (InGaZn)", "note": "Its form lies over another that a wider search found at its site.", "r²SCAN, whole hole": 1.9, "r²SCAN, half a hole": 2.01, "LAK, whole hole": 2.01}, {"member": "cell 4, site 130, from a later search, O 76 (In2)", "r²SCAN, whole hole": 2.71, "r²SCAN, half a hole": 2.93, "LAK, whole hole": 2.66}, {"member": "cell 4, site 141, O 142 (In3)", "r²SCAN, half a hole": 1.93, "LAK, whole hole": 1.93}, {"member": "cell 4, site 86, O 95 (Ga2Zn)", "r²SCAN, whole hole": 1.53, "r²SCAN, half a hole": 1.6, "LAK, whole hole": 1.42}, {"member": "cell 5, site 101, O 112 (GaZn2)", "note": "Its form lies over another that a wider search found at its site.", "r²SCAN, whole hole": 1.7, "r²SCAN, half a hole": 2.14, "LAK, whole hole": 1.79}, {"member": "cell 5, site 101, from a later search, O 112 (GaZn2)", "r²SCAN, whole hole": 2.0, "r²SCAN, half a hole": 2.54, "LAK, whole hole": 2.13}, {"member": "cell 5, site 152, O 140 (In2Zn)", "note": "Its form leaves a lasting rearrangement of the film.", "r²SCAN, whole hole": 1.74, "r²SCAN, half a hole": 2.17, "LAK, whole hole": 1.77}, {"member": "cell 5, site 166, O 141 (InZn)", "note": "Its form lies over another that a wider search found at its site.", "r²SCAN, whole hole": 2.15, "r²SCAN, half a hole": 2.35, "LAK, whole hole": 2.2}, {"member": "cell 5, site 166, from a later search, O 97 (GaZn2)", "r²SCAN, whole hole": 1.5, "LAK, whole hole": 1.41}, {"member": "cell 5, site 99, O 85 (In3)", "r²SCAN, whole hole": 1.75, "r²SCAN, half a hole": 2.45, "LAK, whole hole": 1.48}, {"member": "cell 6, site 106, O 106 (In2)", "note": "Its form leaves a lasting rearrangement of the film. Its form lies over another that a wider search found at its site.", "r²SCAN, whole hole": 1.3, "r²SCAN, half a hole": 1.41, "LAK, whole hole": 1.38}, {"member": "cell 6, site 106, from a later search, O 98 (In2)", "note": "Its form leaves a lasting rearrangement of the film.", "r²SCAN, whole hole": 1.53, "r²SCAN, half a hole": 1.75, "LAK, whole hole": 1.58}, {"member": "cell 6, site 156, O 156 (In2Zn)", "note": "Its form leaves a lasting rearrangement of the film.", "r²SCAN, whole hole": 1.86, "r²SCAN, half a hole": 2.15, "LAK, whole hole": 1.94}, {"r²SCAN, whole hole": 1.85, "r²SCAN, half a hole": 1.93, "LAK, whole hole": 1.97}, {"member": "cell 6, site 78, O 86 (InGa)", "r²SCAN, whole hole": 1.44, "r²SCAN, half a hole": 1.38, "LAK, whole hole": 1.57}, {"member": "cell 7, site 120, O 150 (InZn2)", "r²SCAN, whole hole": 2.25, "r²SCAN, half a hole": 2.48, "LAK, whole hole": 2.35}, {"member": "cell 7, site 136, O 128 (InGa)", "r²SCAN, whole hole": 1.76, "r²SCAN, half a hole": 1.77, "LAK, whole hole": 1.86}, {"member": "cell 7, site 152, O 145 (In2)", "r²SCAN, whole hole": 2.27, "r²SCAN, half a hole": 2.45, "LAK, whole hole": 2.28}, {"member": "cell 8, site 127, O 82 (In3)", "note": "Its form leaves a lasting rearrangement of the film.", "r²SCAN, whole hole": 1.91, "r²SCAN, half a hole": 2.02, "LAK, whole hole": 2.1}, {"member": "cell 8, site 142, O 97 (InZn2)", "r²SCAN, whole hole": 1.59, "r²SCAN, half a hole": 2.41, "LAK, whole hole": 1.34}, {"member": "cell 8, site 85, O 85 (In2Zn)", "note": "Its form lies over another that a wider search found at its site.", "r²SCAN, whole hole": 2.28, "LAK, whole hole": 2.38}, {"member": "cell 8, site 85, from a later search, O 154 (GaZn)", "r²SCAN, whole hole": 1.02, "r²SCAN, half a hole": 1.21, "LAK, whole hole": 1.16}, {"member": "cell 8, site 88, O 86 (GaZn2)", "r²SCAN, whole hole": 2.28, "r²SCAN, half a hole": 2.4, "LAK, whole hole": 2.33}]}, {"quantity": "the change from the perfect film in the mean energy of a hydroxyl's O at charge +1, in eV", "methods_and_checks": ["Plane-wave PAW DFT in VASP 6.6.1, with the potentials In_d, Ga_d_GW, Zn, O and H, at 450 eV, in a periodic amorphous cell of about 72 metal atoms, made self-consistent at the one k-point (¼, ¼, ¼). Each run begins with a rough one in PBEsol, which in a charged cell gives a BRMIX warning, as it starts from neutral atoms. Every run is a single point at a structure that r²SCAN relaxed in our DFT code, in a cell that a learned potential had quenched. A defect's structure is a minimum from a search about one site. It needn't be the lowest there, nor its charge the stable one. The cell has one defect for about 100 O, and a uniform background cancels any charge. Its O are matched to the perfect film's by the least movement, which also names any vacant site, and a distance from the defect is from the nearest of that site and its H. The O K edge is the absorption of X-rays by one O's 1s electron, in the dipole approximation, as the mean of three polarisations. The cell is made self-consistent, without spin, with a whole 1s electron or half of one taken from that O and from the cell, in the meta-GGA r²SCAN or LAK. With that density held, the empty levels are found at four special k-points. A line's energy is its level, plus the cost in total energy of the whole hole in the same functional, plus one constant for each method, which puts crystalline ZnO's highest peak at 537.6 eV, the median of seven published spectra, which span 1.1 eV. Lines are Gaussians, 1 eV wide at half height, and there are no vibrations or excitations of a second electron. Everything is for 528 to 548 eV. The edge is where the cross-section first reaches 0.25 Mb, the mean energy is weighted by it, and a peak is a maximum that stands out by 3% of the highest. An initial-state shift is the depth of r²SCAN's 1s level with no hole, less the mean in the perfect cell. For that, the levels of the half of the atoms that lie furthest from the defect are aligned with the perfect cell's. The O is the hydroxyl's, or at a vacancy the one within 4 Å whose level the vacancy changes most, up or down. It's compared with the O at the same site of the perfect film. A film's spectrum would be the mean over all its O. The initial-state shifts aren't corrected for the charged defect's periodic images or background. At three sites in r²SCAN with a whole hole, a 3×3×3 mesh in place of the four k-points changed the cross-section by 1% on average, and moved the edge and peaks by at most 0.1 eV, though a faint peak can come or go. No larger cell was tried, and no second code has repeated a spectrum. Six measured peaks of crystalline β-Ga₂O₃, In₂O₃ and Mg(OH)₂ were compared with our nearest ones. On the scale that we had fixed beforehand, from the highest peaks of ZnO and MgO, r²SCAN's with a whole hole were 1.0 eV off on average, or 30% of the peaks' spacing, which misses our bar of 15%. That matched different peaks of MgO, so after seeing the spectra we set the scale here on ZnO alone. On it the miss is 0.5 eV (15%) with a whole hole in either functional, which is no fresh test. Half a hole does as well on the oxides, but gives no separate first peak in the hydroxide. The heights weren't checked, and we found no measured spectrum of a film like these or of a defect."], "members": [{"member": "cell 1, site 110, O 89 (GaZn2)", "r²SCAN, whole hole": 0.64, "r²SCAN, half a hole": 1.16, "LAK, whole hole": 0.64}, {"member": "cell 1, site 111, O 111 (InGa)", "r²SCAN, whole hole": 0.69, "r²SCAN, half a hole": 1.1, "LAK, whole hole": 0.71}, {"member": "cell 1, site 145, O 145 (In2Ga)", "note": "Its form leaves a lasting rearrangement of the film.", "r²SCAN, whole hole": 0.68, "r²SCAN, half a hole": 1.18, "LAK, whole hole": 0.59}, {"member": "cell 1, site 158, O 157 (In2)", "r²SCAN, whole hole": 0.77, "r²SCAN, half a hole": 1.26, "LAK, whole hole": 0.72}, {"member": "cell 2, site 116, O 148 (Ga2Zn)", "r²SCAN, whole hole": 0.7, "r²SCAN, half a hole": 1.1, "LAK, whole hole": 0.69}, {"r²SCAN, whole hole": 0.8}, {"member": "cell 2, site 166, O 121 (InGa)", "r²SCAN, whole hole": 0.94, "r²SCAN, half a hole": 1.39, "LAK, whole hole": 0.97}, {"member": "cell 2, site 81, O 81 (In2)", "r²SCAN, whole hole": 1.18, "r²SCAN, half a hole": 1.57, "LAK, whole hole": 1.21}, {"member": "cell 3, site 116, O 116 (GaZn2)", "note": "Its form leaves a lasting rearrangement of the film.", "r²SCAN, whole hole": 0.55, "r²SCAN, half a hole": 1.09, "LAK, whole hole": 0.58}, {"member": "cell 3, site 129, O 133 (In2Zn)", "note": "Its form leaves a lasting rearrangement of the film.", "r²SCAN, whole hole": 1.03, "r²SCAN, half a hole": 1.41, "LAK, whole hole": 1.07}, {"member": "cell 3, site 84, O 107 (Ga2)", "note": "Its form leaves a lasting rearrangement of the film.", "r²SCAN, whole hole": 0.83, "r²SCAN, half a hole": 1.16, "LAK, whole hole": 0.87}, {"member": "cell 3, site 93, O 93 (Zn2)", "note": "Its form leaves a lasting rearrangement of the film.", "r²SCAN, whole hole": 1.11, "r²SCAN, half a hole": 1.67, "LAK, whole hole": 1.14}, {"member": "cell 4, site 114, O 148 (InGaZn)", "note": "Its form leaves a lasting rearrangement of the film. Its form relaxes to another structure in HSE06.", "r²SCAN, whole hole": 1.09, "r²SCAN, half a hole": 1.49, "LAK, whole hole": 1.13}, {"member": "cell 4, site 130, O 130 (InGaZn)", "note": "Its form lies over another that a wider search found at its site.", "r²SCAN, whole hole": 1.14, "r²SCAN, half a hole": 1.62}, {"member": "cell 4, site 130, from a later search, O 76 (In2)", "r²SCAN, whole hole": 1.0, "r²SCAN, half a hole": 1.73, "LAK, whole hole": 0.98}, {"member": "cell 4, site 141, O 142 (In3)", "r²SCAN, whole hole": 1.31, "r²SCAN, half a hole": 1.72, "LAK, whole hole": 1.33}, {"member": "cell 4, site 86, O 95 (Ga2Zn)", "r²SCAN, whole hole": 0.58, "r²SCAN, half a hole": 0.97, "LAK, whole hole": 0.62}, {"member": "cell 5, site 101, O 112 (GaZn2)", "note": "Its form lies over another that a wider search found at its site.", "r²SCAN, whole hole": 0.73, "r²SCAN, half a hole": 1.16, "LAK, whole hole": 0.77}, {"member": "cell 5, site 101, from a later search, O 112 (GaZn2)", "r²SCAN, whole hole": 0.88, "r²SCAN, half a hole": 1.3, "LAK, whole hole": 0.92}, {"member": "cell 5, site 152, O 140 (In2Zn)", "note": "Its form leaves a lasting rearrangement of the film.", "r²SCAN, whole hole": 0.79, "r²SCAN, half a hole": 1.24, "LAK, whole hole": 0.77}, {"member": "cell 5, site 166, O 141 (InZn)", "note": "Its form lies over another that a wider search found at its site.", "r²SCAN, whole hole": 0.74, "r²SCAN, half a hole": 1.3, "LAK, whole hole": 0.75}, {"member": "cell 5, site 166, from a later search, O 97 (GaZn2)", "r²SCAN, whole hole": 0.48, "r²SCAN, half a hole": 0.97, "LAK, whole hole": 0.45}, {"member": "cell 5, site 99, O 85 (In3)", "r²SCAN, half a hole": 1.77, "LAK, whole hole": 1.17}, {"member": "cell 6, site 106, O 106 (In2)", "note": "Its form leaves a lasting rearrangement of the film. Its form lies over another that a wider search found at its site.", "r²SCAN, whole hole": 1.13, "r²SCAN, half a hole": 1.64, "LAK, whole hole": 1.13}, {"member": "cell 6, site 106, from a later search, O 98 (In2)", "note": "Its form leaves a lasting rearrangement of the film.", "r²SCAN, whole hole": 0.66, "r²SCAN, half a hole": 1.13, "LAK, whole hole": 0.57}, {"member": "cell 6, site 156, O 156 (In2Zn)", "note": "Its form leaves a lasting rearrangement of the film.", "r²SCAN, whole hole": 1.12, "r²SCAN, half a hole": 1.7, "LAK, whole hole": 1.1}, {"r²SCAN, whole hole": 0.99, "r²SCAN, half a hole": 1.46, "LAK, whole hole": 1.01}, {"member": "cell 6, site 78, O 86 (InGa)", "r²SCAN, whole hole": 0.96, "r²SCAN, half a hole": 1.33, "LAK, whole hole": 0.99}, {"member": "cell 7, site 120, O 150 (InZn2)", "r²SCAN, whole hole": 0.88, "r²SCAN, half a hole": 1.41, "LAK, whole hole": 0.91}, {"member": "cell 7, site 136, O 128 (InGa)", "r²SCAN, whole hole": 0.98, "r²SCAN, half a hole": 1.35, "LAK, whole hole": 0.99}, {"member": "cell 7, site 152, O 145 (In2)", "r²SCAN, whole hole": 0.94, "r²SCAN, half a hole": 1.53, "LAK, whole hole": 0.91}, {"member": "cell 8, site 127, O 82 (In3)", "note": "Its form leaves a lasting rearrangement of the film.", "r²SCAN, whole hole": 0.93, "r²SCAN, half a hole": 1.39, "LAK, whole hole": 0.94}, {"member": "cell 8, site 142, O 97 (InZn2)", "r²SCAN, whole hole": 0.75, "r²SCAN, half a hole": 1.42, "LAK, whole hole": 0.76}, {"member": "cell 8, site 85, O 85 (In2Zn)", "note": "Its form lies over another that a wider search found at its site.", "r²SCAN, whole hole": 0.71, "r²SCAN, half a hole": 1.24, "LAK, whole hole": 0.75}, {"member": "cell 8, site 85, from a later search, O 154 (GaZn)", "r²SCAN, whole hole": 0.81, "r²SCAN, half a hole": 1.2, "LAK, whole hole": 0.91}, {"member": "cell 8, site 88, O 86 (GaZn2)", "r²SCAN, whole hole": 0.87, "r²SCAN, half a hole": 1.3, "LAK, whole hole": 0.91}]}]}